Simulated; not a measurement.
{"formula": "ScTiIr2", "space_group": "P4/mmm", "property": "electric field gradients and quadrupole couplings", "method": {"name": "r²SCAN", "program": "dft", "known_error": "These runs use's own PAW data, which differ from the ground state's."}, "notes": ["The gradients are for atoms at rest. Vzz is the tensor's principal value of largest size. A coupling is the size of eQVzz/h, for the isotope's tabulated quadrupole moment Q (Stone, IAEA, INDC(NDS)-0833, 2021).", "Spin–orbit coupling is left out, which can move the gradients at and beside Ir. In our tests it moved some heavy elements' by next to nothing, and Bi's in Bi₂Se₃ by over half."], "caution": "Some of these results are doubtful; see the notes after them.", "structure": {"cell": {"a": 3.029, "c": 6.888}, "sites": [["Sc", "1a", 0, 0, 0], ["Ti", "1b", 0, 0, 0.5], ["Ir", "2h", 0.5, 0.5, 0.2718]], "relaxed_in": "r²SCAN", "starting_structure": "a calculated one from the Alexandria database"}, "values": {"sites": {"Sc": {"Vzz_1e21_V_per_m2": -1.53, "asymmetry": 0.0, "isotope": "45Sc", "quadrupole_coupling_size_MHz": 8.14, "highest_NQR_line_MHz": 1.74}, "Ti": {"Vzz_1e21_V_per_m2": -0.24, "asymmetry": 0.0, "isotope": "49Ti", "quadrupole_coupling_size_MHz": 1.45, "highest_NQR_line_MHz": 0.312}, "Ir": {"Vzz_1e21_V_per_m2": 8.03, "asymmetry": 0.0, "Vzz_axis": "along c", "isotope": "191Ir", "quadrupole_coupling_size_MHz": 158, "highest_NQR_line_MHz": 79.2}}}, "ground_state": {"method": "r²SCAN", "program": "dft", "energy_above_hull_meV_per_atom": 13, "magnetic_order": "none"}, "notes_on_the_results": {"notes": ["By Löwdin's projections in the DFT code, Ir's d orbitals hold 8.05 electrons, and dxy + dx²−y² − (dxz + dyz)/2 − dz² is −0.13, with z along the axis of Vzz. These counts move charge from anions to cations, so they compare only between sites with like neighbours, and to about 0.03 electron. A positive imbalance makes Vzz more positive, but uneven p orbitals, which aren't counted, often outweigh it.", "The gradient at Ir is less sure than the known error says.", "At Sc and Ti, a coarser mesh of k-points may change the gradient by up to a quarter, or by 0.04 × 10²¹ V/m² where it is small."]}, "run_times": {"this_property": ["r²SCAN single point with electric field gradients (4 atoms, 15,884 k-points): 1.9 min on 4 vCPUs (Intel Xeon).", "r²SCAN single point with electric field gradients on a coarser k-mesh as a check (4 atoms, 6,144 k-points): 40 s on 4 vCPUs (Intel Xeon).", "r²SCAN single point (4 atoms, 3,388 k-points): 12 s on 4 vCPUs (AMD EPYC).", "Together these used 11 vCPU-minutes."]}}